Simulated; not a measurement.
{"formula": "K2Mn(SO4)2·2H2O", "space_group": "P-1", "property": "relaxed structure and ground state", "method": {"name": "r²SCAN+rVV10", "program": "dft", "in_general": "The crystal is relaxed with density functional theory in a plane-wave PAW code, using r²SCAN+rVV10, with spin. That is r²SCAN, a meta-GGA functional, with the nonlocal rVV10 term for dispersion forces. DFT starts from a learned potential's guess (PET-MAD or PET-OMat) where that lies near the starting structure, and from the starting structure too where the guess goes far. A few collinear magnetic orders are tried wherever a moment survives, and the relaxation keeps the starting symmetry unless such an order lowers it. All this is at 0 K, for perfectly ordered crystals, without zero-point energy, spin–orbit coupling or a Hubbard U."}, "values": {"volume_Å3_per_atom": 11.49, "density_g_per_cm3": 2.75, "formation_energy_eV_per_atom": -1.684, "cohesive_energy_eV_per_atom": 4.28, "band_gap_eV": 3.99, "least_direct_gap_eV": 3.99, "magnetic_order": "antiferromagnetic", "net_spin_moment_μB_per_formula_unit": 0.0, "largest_atomic_spin_moment_μB": 4.24}, "structure": {"cell": {"a": 6.473, "b": 7.194, "c": 10.622, "alpha": 72.6, "beta": 74.23, "gamma": 70.49}, "sites": [["K", "2i", 0.2141, 0.2481, 0.0983], ["K", "2i", 0.2606, 0.7303, 0.4298], ["Mn", "2i", 0.2465, 0.033, 0.7493], ["H", "2i", 0.1606, 0.4343, 0.7187], ["H", "2i", 0.2597, 0.6539, 0.8606], ["H", "2i", 0.3625, 0.6786, 0.7057], ["H", "2i", 0.3695, 0.3385, 0.7919], ["S", "2i", 0.2533, 0.7718, 0.0755], ["S", "2i", 0.2707, 0.2274, 0.4137], ["O", "2i", 0.0784, 0.3756, 0.3596], ["O", "2i", 0.1113, 0.8736, 0.1858], ["O", "2i", 0.1329, 0.6575, 0.0421], ["O", "2i", 0.1901, 0.1035, 0.547], ["O", "2i", 0.2284, 0.7274, 0.7714], ["O", "2i", 0.2947, 0.3216, 0.7285], ["O", "2i", 0.3101, 0.9318, 0.9555], ["O", "2i", 0.3932, 0.0867, 0.3217], ["O", "2i", 0.4246, 0.3299, 0.4271], ["O", "2i", 0.462, 0.636, 0.1193]], "relaxed_in": "r²SCAN+rVV10", "starting_structure": "a measured one from the Crystallography Open Database", "before_relaxation": {"space_group": "P-1", "cell": {"a": 6.574, "b": 7.332, "c": 10.7, "alpha": 72.89, "beta": 73.91, "gamma": 69.77}, "sites": [["K", "2i", 0.2094, 0.2512, 0.0997], ["K", "2i", 0.265, 0.734, 0.4267], ["Mn", "2i", 0.2475, 0.0274, 0.7495], ["H", "2i", 0.181, 0.409, 0.7205], ["H", "2i", 0.271, 0.668, 0.841], ["H", "2i", 0.335, 0.685, 0.718], ["H", "2i", 0.337, 0.327, 0.7836], ["S", "2i", 0.254, 0.7761, 0.0755], ["S", "2i", 0.2665, 0.2269, 0.4162], ["O", "2i", 0.0743, 0.3671, 0.363], ["O", "2i", 0.1087, 0.8808, 0.1824], ["O", "2i", 0.1417, 0.6583, 0.0441], ["O", "2i", 0.1894, 0.1053, 0.5476], ["O", "2i", 0.238, 0.7229, 0.7717], ["O", "2i", 0.2877, 0.3141, 0.7306], ["O", "2i", 0.3091, 0.9291, 0.9554], ["O", "2i", 0.3931, 0.089, 0.3244], ["O", "2i", 0.412, 0.3316, 0.4296], ["O", "2i", 0.4595, 0.6484, 0.1208]]}}, "measured": ["Measured at an unlisted temperature: a = 6.574 Å, b = 7.332 Å, c = 10.700 Å, α = 72.89°, β = 73.91° and γ = 69.77° (Zeitschrift für Kristallographie 217, 242, 2002; COD 8103745). The relaxed volume is 3.7% smaller. In the measured cell, the relaxed fractional coordinates put every atom but H within 0.10 Å of its measured place, and every H within 0.30 Å. A measured place of H is often rough, above all where it was found with X-rays, which hardly see H and put it too near the atom that it is bonded to."], "notes_on_the_results": {"notes": ["Relaxed K₂Mn(SO₄)₂·2H₂O: space group P-1, 38 atoms in the primitive cell, 11.49 Å³ per atom, 2.75 g/cm³", "Neighbours: K1 has 9 O at 2.70 to 3.00 Å. K2 has 8 O at 2.71 to 3.14 Å [2 more O at 3.38 to 3.48 Å]. Mn has 6 O at 2.14 to 2.20 Å [MnO₆ octahedron, angles 86 to 95°]. H1 and H2 have 1 O at 0.97 to 0.98 Å, and face 1 O at 1.88 to 1.89 Å (O–H···O 139 to 159°). H3 and H4 have 1 O at 0.98 to 0.99 Å, and face 1 O at 1.68 to 1.71 Å (O–H···O 163 to 170°). S1 and S2 have 4 O at 1.47 to 1.50 Å. O1, O3 and O9 have 1 S at 1.47 to 1.48 Å and 2 K at 2.71 to 3.00 Å. O2, O7 and O8 have 1 S at 1.49 to 1.50 Å, 1 Mn at 2.16 to 2.20 Å (S–O–Mn 130 to 134°) and 2 K at 2.70 to 2.91 Å. O4 has 1 S at 1.49 Å, 1 Mn at 2.16 Å (S–O–Mn 136°) and 2 K at 2.73 and 3.14 Å. O5 and O6 have 2 H at 0.97 to 0.99 Å (107 to 109° apart), 1 Mn at 2.14 to 2.18 Å and 1 K at 2.79 to 2.88 Å. O10 has 1 S at 1.48 Å and 1 K at 2.80 Å. The shortest K–S distance is 3.34 Å, K–Mn 3.87 Å and K–K 3.94 Å.", "DFT ends in this structure both from the starting structure and from a learned potential's guess.", "Formation energy: −1.684 eV per atom, from bcc K (space group Im-3m), antiferromagnetic δ-Mn (space group Im-3m, lower in r²SCAN+rVV10 than its usual form), H₂ molecules, orthorhombic S₈ (space group Fddd) and O₂ molecules.", "Magnetism: antiferromagnetic, with no net moment. Spins are opposed in all of the Mn–Mn pairs at 5.39 Å and in all at 5.48 Å. The spins form alternating (012) layers, 4.5 Å apart. The moments within atomic spheres, whose radii are about 0.4 of each atom's shortest bond and so grow with it, are Mn ±4.24 μB.", "This is the lowest state found from 16 collinear starts. On the structure relaxed from parallel spins, rougher runs with fewer k-points give the states these energies in meV per Mn, by the share of Mn–Mn pairs that are opposed: this order (all at 5.39 Å, all at 5.48 Å, none at 6.47 Å and all at 7.19 Å), −3.7; all at 5.39 Å, all at 5.48 Å, all at 6.47 Å and all at 7.19 Å, −3.7; all at 5.39 Å, all at 5.48 Å, none at 6.47 Å and none at 7.19 Å, −3.5; all at 5.39 Å, all at 5.48 Å, all at 6.47 Å and none at 7.19 Å, −3.5; parallel, 0. With the full k-points, and relaxed only where that promised a gain, this state lies 3.7 meV per Mn below parallel spins. Relaxing this order promised next to no gain, so its structure is the one to which the parallel start relaxed. The list leaves out further states, from −2.1 up.", "Band gap (r²SCAN+rVV10): 3.99 eV, direct. That is in the zone of the magnetic cell, which is twice as large as the crystal's primitive cell and folds its bands."]}, "run_times": {"this_calculation": ["The learned potential PET-OMat, first guess at the structure, which DFT may not use (38 atoms): 15 s on 4 vCPUs (Intel Xeon).", "r²SCAN+rVV10 single point, 27 runs (spin-polarised): from 6 s (38 atoms, 18 k-points, light settings) to 62 s (76 atoms, 56 k-points) on 16 vCPUs, summing to 8.8 min.", "r²SCAN+rVV10 relaxation, 2 runs (38 atoms, 18 k-points, spin-polarised, 8 steps): 18 to 31 s each on 16 vCPUs.", "r²SCAN+rVV10 single point with band energies, 2 runs (76 atoms, 56 k-points, spin-polarised): 88 s (bands at 52 k-points) and 2.6 min (bands at 90 k-points) on 16 vCPUs (AMD EPYC).", "Together these used 3.7 vCPU-hours."]}}